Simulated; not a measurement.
{"formula": "Ba2PdIrO6", "space_group": "I4/m", "property": "magnetic ordering temperature, exchange couplings and magnons", "method": {"name": "r²SCAN fit to collinear orders' energies, with a classical Monte Carlo", "program": "The DFT code and UppASD 6.0.2", "known_error": "On insulators in our tests, it came within a quarter of the measured ordering temperature for 8 of 17, and was mostly too high."}, "notes": ["The couplings are from the energies of collinear orders, with the relaxed crystal held. 12 runs were made, in cells of up to 40 atoms. The k-meshes have 32 to 80 points.", "The Curie–Weiss temperature is much rougher than an ordering temperature, and can have the wrong sign where couplings compete.", "With the same couplings, quantum spins S would have mean-field and Curie–Weiss temperatures (S + 1)/S times as large as these classical ones.", "The values leave out spin–orbit coupling.", "The remaining notes are on the crystal's structure and ground state.", "The magnetic orders were compared without spin–orbit coupling, which is strong on Ir, and can change which is lowest.", "r²SCAN can choose the wrong magnetic order, or give one to a crystal that really has none."], "caution": "Some of these results are doubtful; see the notes after them.", "values": {"neel_temperature_K": null}, "structure": {"cell": {"a": 5.454, "c": 9.514}, "sites": [["Ba", "4d", 0, 0.5, 0.25], ["Pd", "2a", 0, 0, 0], ["Ir", "2b", 0, 0, 0.5], ["O", "4e", 0, 0, 0.2956], ["O", "8h", 0.1957, 0.3161, 0]], "relaxed_in": "r²SCAN", "starting_structure": "a calculated one from the Alexandria database"}, "ground_state": {"method": "r²SCAN", "program": "dft", "energy_above_hull_meV_per_atom": 52, "magnetic_order": "antiferromagnetic"}, "notes_on_the_results": {"notes": ["The fit is too poor for any of the figures below to be given as a value. Such a misfit comes from couplings of more than two spins, from orbitals that are filled differently in different orders, or from longer couplings than could be fitted.", "They are fitted to E = −Σ J e·e over pairs of unit vectors, so a positive J favours parallel spins. There are 3 couplings, out to 7.7 Å, which take in those of longer bonds. Of the couplings, 1 is too small to tell from none, and taken as none. The fit misses the energies by 2.2 meV per spin, where those energies span 20 meV per spin. The spins are Ir 2.7 μB, by the orders' net moments.", "The chief couplings in meV, each with the first atom's number of such neighbours and how their spins lie: Ir–Ir −3.68 (4 at 5.45 Å, opposed), +3.26 (4 at 7.71 Å, parallel).", "All of one atom's couplings add up to: Ir +27.8 meV. In such a sum each counts as positive where it favours this order. In the model, parallel spins lie 15 meV per spin above this order, with the structure held.", "In the model this order is stable against every small turn, so no spiral, canting or other order lies lower.", "In a classical Monte Carlo (UppASD) it orders at 58 K, against 107 K in mean field. In one direction its order has next to no stiffness, since its layers or chains are hardly coupled or since couplings cancel, and a lone layer or chain of such spins never quite orders. So the Monte Carlo's figure is only an estimate: the temperature at which the order spreads across the finite sample that was simulated, or across one of its layers. Whether and where the real crystal orders would depend on its anisotropy and on quantum fluctuations, which are left out. The Curie–Weiss temperature is −6.4 K for these classical spins.", "Magnons, by UppASD's linear spin-wave theory without anisotropy: their band is 30 meV wide, and long waves travel at 11 km/s in the fastest direction. The long waves' speed in the slowest direction couldn't be settled.", "The remaining notes are on the crystal's structure and ground state.", "Without a U, the gap in r²SCAN of a compound with moments on an open d shell can be several times too narrow."]}, "run_times": {"this_property": ["r²SCAN single point, 10 runs (spin-polarised): from 11 s (20 atoms, 60 k-points) to 58 s (40 atoms, 40 k-points) on 16 vCPUs (AMD EPYC), summing to 4.5 min.", "r²SCAN single point, 2 runs (20 atoms, 64 k-points, spin-polarised): 26 to 32 s each on 4 vCPUs (AMD EPYC).", "UppASD, classical Heisenberg Monte Carlo temperature scan with the model's ground state and spin waves (2 spins and 8 couplings per cell, supercells of some thousands of spins): 28 s on 16 vCPUs (AMD EPYC).", "Together these used 83 vCPU-minutes."]}}